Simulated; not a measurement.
{"material": "amorphous Ge₅₀Sb₁₀Sn₅Te₃₅", "nominal_atomic_percent": {"Ge": 50.0, "Sb": 10.0, "Sn": 5.0, "Te": 35.0}, "how_its_cells_were_made": "A learned potential (a NEP) cooled 6 melts of about 100 atoms (starting temperature 1200 K) at 0.7 K/ps, under 0.3 GPa, and another, PET-MAD, annealed them. VASP, in r²SCAN+rVV10 without spin, then relaxed each glass's atoms and volume at 0 K. The melts were cooled under a load, which was chosen to bring six trial glasses near their measured densities. So fast a quench leaves more disorder than a real glass has, and the composition may really crystallise or unmix.", "cell": "Number 2 of 6. One cell's values scatter about the glass's.", "atoms_in_the_cell": {"Ge": 50, "Sb": 10, "Sn": 5, "Te": 35}, "structure": {"method": "A learned potential's quench, last relaxed in r²SCAN+rVV10 by our DFT code.", "cubic_cell_side_angstrom": 14.255, "positions_angstrom": {"Ge": [[3.36, 5.32, 7.43], [8.93, 10.12, 2.17], [11.28, 12.54, 0.22], [5.18, 11.88, 13.28], [14.02, 6.96, 3.13], [8.71, 9.48, 14.02], [4.64, 8.9, 3.74], [13.15, 12.11, 8.01], [11.9, 13.67, 6.5], [12.94, 1.01, 4.96], [12.33, 12.78, 10.27], [4.19, 13.68, 5.52], [10.49, 11.18, 10.78], [0.01, 12.94, 11.82], [9.5, 7.18, 13.17], [4.06, 9.55, 6.0], [2.09, 13.95, 10.77], [1.3, 11.91, 7.52], [10.43, 13.09, 4.53], [8.72, 11.52, 9.03], [11.29, 0.77, 10.13], [11.83, 9.14, 5.06], [13.14, 2.52, 10.25], [8.25, 13.68, 7.85], [9.45, 11.62, 12.96], [10.95, 2.3, 13.78], [9.71, 1.11, 12.04], [3.61, 13.85, 12.82], [2.54, 8.2, 0.54], [10.3, 0.75, 7.87], [5.13, 12.11, 1.6], [6.37, 4.75, 12.24], [14.06, 4.95, 13.8], [0.75, 5.77, 7.84], [3.09, 9.77, 10.62], [6.45, 10.34, 2.73], [11.06, 4.83, 2.35], [2.07, 3.41, 3.97], [4.09, 6.66, 2.61], [0.49, 8.35, 8.02], [1.81, 13.77, 6.04], [12.33, 3.76, 12.34], [4.0, 3.56, 5.7], [2.12, 4.15, 13.24], [1.62, 9.78, 6.37], [5.34, 1.48, 6.37], [2.81, 11.98, 9.48], [10.15, 5.52, 4.6], [5.04, 12.54, 8.67], [5.37, 11.67, 6.39]], "Sb": [[7.83, 12.52, 5.44], [1.91, 0.19, 0.57], [9.17, 3.36, 1.14], [6.13, 0.73, 8.86], [1.99, 3.24, 10.7], [10.35, 5.18, 11.0], [7.72, 13.66, 12.81], [10.75, 1.3, 3.53], [9.98, 3.22, 6.72], [3.28, 2.73, 0.9]], "Sn": [[6.59, 1.85, 2.13], [7.36, 6.49, 5.71], [3.89, 7.04, 10.42], [9.13, 7.28, 9.25], [12.37, 0.65, 1.16]], "Te": [[4.51, 4.05, 9.53], [11.12, 8.66, 11.12], [12.47, 6.49, 5.47], [14.18, 7.59, 13.92], [11.23, 7.27, 1.2], [6.96, 7.32, 11.22], [12.36, 9.53, 7.67], [0.51, 13.88, 3.75], [7.56, 1.53, 4.96], [3.82, 6.17, 13.27], [8.85, 10.08, 6.82], [11.32, 11.31, 2.63], [6.19, 9.04, 0.38], [7.57, 5.52, 0.33], [14.17, 1.16, 13.02], [5.17, 1.8, 13.18], [6.45, 10.97, 10.24], [11.93, 4.39, 8.58], [0.91, 5.89, 10.5], [5.08, 7.48, 7.44], [8.37, 3.11, 10.87], [4.27, 14.25, 2.94], [0.13, 9.68, 4.17], [2.82, 10.47, 13.18], [2.08, 6.14, 4.4], [8.07, 13.67, 1.37], [0.04, 3.16, 5.83], [7.65, 4.51, 7.81], [9.0, 7.6, 3.11], [0.45, 9.4, 10.45], [13.62, 11.38, 13.85], [13.58, 3.99, 2.04], [3.03, 10.67, 2.62], [5.71, 4.77, 4.0], [1.24, 1.41, 7.79]]}}, "density": {"method": "The volume that VASP's r²SCAN+rVV10 gave after the learned potential's quench.", "known_error": "It was about 4% under the measured density in 32 chalcogenide glasses and films.", "g_per_cm3": 5.68}, "thermal_conductivity": {"method": "Calculated by the harmonic theory of Allen and Feldman, in r²SCAN+rVV10 without spin, by our plane-wave PAW DFT code. That relaxed the cell's atoms again at its volume, to 0.003 eV/Å, and found its force constants by perturbation theory, at 300 eV and Γ. They were interpolated to 4×4×4 wavevectors. The long-ranged forces of the Born charges are left out in this cell, where the filled and empty levels at that k-point, which may be a defect's, lie within 0.5 eV, and the levels there are smeared by 0.05 eV. A mode's diffusivity sums its couplings to the others by the heat flux, and we gave that sum's delta function a Gaussian's standard deviation of 0.36 meV, which is four spacings of the lower half of the modes. The modes have Bose–Einstein statistics, and the structure is frozen at every temperature. Anharmonicity, the long free paths of sound waves, any electrons' heat and a film's interfaces are left out.", "known_error": "It usually reads low, and it failed its check on changes. For about 35 chalcogenide glasses and films at room temperature, it gave a median of about 0.75 of the measured value, and 0.6 to 1.15 for eight in ten. Most bulk selenides read about 0.7, as did Ge₂Sb₂Te₅, the best-measured film, while one laboratory's films and two Te-rich glasses mostly read high. It followed the changes among bulk Ge–Ga–Se glasses, but among like tellurides it did worse than assuming none. Other temperatures are unchecked, and many such glasses soften or crystallise below 600 K.", "at_300_k_w_per_m_k": 0.186, "along_x_y_and_z_at_300_k_w_per_m_k": [0.194, 0.178, 0.185], "by_temperature_w_per_m_k": {"100 K": 0.17, "150 K": 0.179, "200 K": 0.183, "250 K": 0.185, "300 K": 0.186, "400 K": 0.187, "500 K": 0.187, "600 K": 0.187}}, "run_times": ["r²SCAN+rVV10 relaxation, perturbation theory and Allen–Feldman sums in our DFT code (100 atoms): 949 s on 16 vCPUs (AMD EPYC)."]}